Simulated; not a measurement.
{"material": "PbSnO₃/PbZrO₃ on Ba₀.₅Pb₀.₅HfO₃(001)", "family": "junctions of perovskite oxides", "design": {"substrate": "Ba0.5Pb0.5HfO3", "face": "001", "first": "PbSnO3", "second": "PbZrO3"}, "junction": "PbSnO₃/PbZrO₃ on Ba₀.₅Pb₀.₅HfO₃(001)", "structure": "perovskite", "substrate": "Ba₀.₅Pb₀.₅HfO₃", "face": "(001)", "method": {"program": "dft", "version": "0.2.0 for most permittivities and relaxations of superlattices", "settings": "PAW at 520 eV. Each layer is relaxed in r²SCAN as a strained bulk crystal. Its band edges are those of a dielectric-dependent hybrid, which is PBE0 with its share of exact exchange set once to the inverse of the layer's electronic permittivity in r²SCAN. r²SCAN adds the shifts from a finer k-mesh and from spin–orbit coupling. The potentials at the atoms of an r²SCAN superlattice line up the two layers, whose middles are held while the interfaces relax, and the barriers are the mean of its two interfaces'."}, "check_against_measurements": {"summary": "The barrier for holes was compared with five measured junctions (Schafranek et al., 2011; Treske et al., 2015; Baniecki et al., 2017; Kim et al., 2019; Hoffmann et al., 2026), which are too few for a verdict. Two of the five are photoemission values that their authors think 0.3 and 0.4 eV too small, and two more junctions were left out since laboratories disagree. Its mean error was 0.58 eV in a value, more than the measured values' mean size of 0.34 eV, and 0.43 eV in a change between two junctions, which beats predicting no change (0.73 eV) only through one of the five. Two barriers calculated as 1.1 eV were measured as 0.16 and 0.30 eV, and one calculated as −0.54 eV as 0.15 eV. HSE06, which hadn't been chosen beforehand, did better on the same five, with 0.37 eV in a value and 0.16 eV in a change. The barrier for electrons did worse than predicting no change, with a mean error of 1.2 eV on six junctions, whose values were derived from valence offsets and gaps, or from tunnelling fits that their authors call underestimates (Kim et al., 2017 and 2019; Cho et al., 2021). Alloys and the gaps are unchecked.", "properties": {"barrier for holes": {"bar": "missed, with too few cases, an error in a change of 0.43 eV, against a bar of 0.35 and 0.73 for predicting no change, and an error in a value of 0.58 eV, against a bar of 0.17", "least_change_taken_as_resolved": "0.75 eV"}}, "failed": {"barrier for electrons": "an error in a change of 0.83 eV, against a bar of 0.13 and 0.27 for predicting no change"}}, "warnings": "An alloy is one small ordered cell, the interfaces are undoped, and the atoms don't vibrate. Whether a layer could be grown, or would relax its strain, separate or take another structure, is untested. Each bulk layer keeps a centre of inversion, so a ferroelectric is calculated unpolarised. The superlattice's free planes can polarise. In five junctions with a titanate, barring their moves in the plane changed the r²SCAN line-up by up to 0.05 eV. Relaxed in the DFT code's r²SCAN, eleven alloys' lattice constants lay from 0.1% below to 0.8% above the interpolated ones, so an alloy's strains can be out by that much. Two B cations in equal amounts are in rock-salt order, whose gap may be far from a random alloy's. The layers share an AO plane at one interface and a BO₂ plane at the other, and the barriers are the mean of the two. Those planes leave no charge even where the cations' valences differ, so any electron gas is left out.", "definitions": "The barrier for electrons is the second layer's conduction edge less the first's, and that for holes is the first's valence edge less the second's. Of the four methods, the last is the result, and the only one that the check against measurements speaks of. The substrate only sets the lattice in the plane. Strain is positive under tension, against a lattice that in an alloy is interpolated linearly between calculated ones.", "barriers_from_the_first_layer_into_the_second_eV": {"r²SCAN": {"electrons": 1.102, "holes": -0.185}, "HSE06": {"electrons": 1.121, "holes": -0.297}, "dielectric-dependent hybrid": {"electrons": 1.105, "holes": -0.311}, "that hybrid with spin–orbit coupling": {"electrons": 0.788, "holes": -0.318}}, "calculated_alignment": "staggered (type II)", "layers": [{"material": "PbSnO₃", "is_an_ordered_model_of_an_alloy": false, "strains_along_the_cell_vectors_in_the_plane_percent": [1.77, 1.77], "principal_strains_in_the_plane_percent": [1.77, 1.77], "strain_along_the_growth_percent": -1.8, "mean_bonds_A": {"Sn–O": 2.08}, "mean_B_O_B_angles_degrees": {"in the plane": 161.4, "across the plane": 157.2}, "electronic_permittivity_r2scan": 5.6, "share_of_exact_exchange": 0.179, "orbitals_of_the_edges_r2scan": {"valence": {"O 2p": 0.753, "Pb 6s": 0.241}, "conduction": {"O 2s": 0.118, "O 2p": 0.293, "Sn 5s": 0.543, "Pb 6s": 0.044}}, "gap_eV": {"r²SCAN": 2.135, "HSE06": 2.808, "dielectric-dependent hybrid": 2.96, "that hybrid with spin–orbit coupling": 2.95}, "structure_before_relaxing_A": {"symbols": ["O", "O", "O", "O", "O", "O", "O", "O", "O", "O", "O", "O", "Sn", "Sn", "Sn", "Sn", "Pb", "Pb", "Pb", "Pb"], "cell": [[5.861, 0.0, 0.0], [0.0, 5.861, 0.0], [0.0, 0.0, 8.058663]], "positions": [[1.318725, 1.611775, -0.201478], [4.249225, 1.318725, 0.201478], [1.611775, 4.542275, -0.201478], [4.542275, 4.249225, 0.201478], [0.293034, 0.0, 2.014666], [2.637466, 2.9305, 2.014666], [1.318725, 1.611775, 4.230809], [4.249225, 1.318725, 3.827854], [1.611775, 4.542275, 4.230809], [4.542275, 4.249225, 3.827854], [-0.293034, 0.0, 6.043997], [3.223534, 2.9305, 6.043997], [0.0, 0.0, 0.0], [2.9305, 2.9305, 0.0], [0.0, 0.0, 4.029331], [2.9305, 2.9305, 4.029331], [2.9305, 0.0, 2.014666], [0.0, 2.9305, 2.014666], [2.9305, 0.0, 6.043997], [0.0, 2.9305, 6.043997]]}, "structure_after_relaxing_A": {"symbols": ["O", "O", "O", "O", "O", "O", "O", "O", "O", "O", "O", "O", "Sn", "Sn", "Sn", "Sn", "Pb", "Pb", "Pb", "Pb"], "cell": [[5.861, 0.0, 0.0], [0.0, 5.861, 0.0], [0.0, 0.0, 7.997711]], "positions": [[1.464044, 1.466344, 7.658529], [4.394544, 1.464156, 0.339182], [1.466456, 4.396844, 7.658529], [4.396956, 4.394656, 0.339182], [0.403041, 0.003078, 1.999428], [2.527459, 2.933578, 1.999428], [1.464044, 1.466344, 4.338038], [4.394544, 1.464156, 3.659673], [1.466456, 4.396844, 4.338038], [4.396956, 4.394656, 3.659673], [5.457959, -0.003078, 5.998283], [3.333541, 2.927422, 5.998283], [0.0, 0.0, 0.0], [2.9305, 2.9305, 0.0], [0.0, -0.0, 3.998855], [2.9305, 2.9305, 3.998855], [3.034101, -0.003909, 1.999428], [-0.103601, 2.926591, 1.999428], [2.826899, 0.003909, 5.998283], [0.103601, 2.934409, 5.998283]]}}, {"material": "PbZrO₃", "is_an_ordered_model_of_an_alloy": false, "strains_along_the_cell_vectors_in_the_plane_percent": [0.26, 0.26], "principal_strains_in_the_plane_percent": [0.26, 0.26], "strain_along_the_growth_percent": -0.34, "mean_bonds_A": {"Zr–O": 2.109}, "mean_B_O_B_angles_degrees": {"in the plane": 157.7, "across the plane": 157.0}, "electronic_permittivity_r2scan": 5.93, "share_of_exact_exchange": 0.169, "orbitals_of_the_edges_r2scan": {"valence": {"O 2p": 0.766, "Pb 6s": 0.224, "Pb 6p": 0.006}, "conduction": {"O 2s": 0.135, "O 2p": 0.057, "Zr 4s": 0.01, "Zr 5s": 0.011, "Zr 4d": 0.14, "Pb 6p": 0.646}}, "gap_eV": {"r²SCAN": 3.052, "HSE06": 3.632, "dielectric-dependent hybrid": 3.754, "that hybrid with spin–orbit coupling": 3.421}, "structure_before_relaxing_A": {"symbols": ["O", "O", "O", "O", "O", "O", "O", "O", "O", "O", "O", "O", "Zr", "Zr", "Zr", "Zr", "Pb", "Pb", "Pb", "Pb"], "cell": [[5.861, 0.0, 0.0], [0.0, 5.861, 0.0], [0.0, 0.0, 8.254299]], "positions": [[1.318725, 1.611775, -0.20637], [4.249225, 1.318725, 0.20637], [1.611775, 4.542275, -0.20637], [4.542275, 4.249225, 0.20637], [0.293033, 0.0, 2.063575], [2.637467, 2.9305, 2.063575], [1.318725, 1.611775, 4.333519], [4.249225, 1.318725, 3.92078], [1.611775, 4.542275, 4.333519], [4.542275, 4.249225, 3.92078], [-0.293033, 0.0, 6.190724], [3.223533, 2.9305, 6.190724], [0.0, 0.0, 0.0], [2.9305, 2.9305, 0.0], [0.0, 0.0, 4.127149], [2.9305, 2.9305, 4.127149], [2.9305, 0.0, 2.063575], [0.0, 2.9305, 2.063575], [2.9305, 0.0, 6.190724], [0.0, 2.9305, 6.190724]]}, "structure_after_relaxing_A": {"symbols": ["O", "O", "O", "O", "O", "O", "O", "O", "O", "O", "O", "O", "Zr", "Zr", "Zr", "Zr", "Pb", "Pb", "Pb", "Pb"], "cell": [[5.861, 0.0, 0.0], [0.0, 5.861, 0.0], [0.0, 0.0, 8.238994]], "positions": [[1.285641, 1.642808, 7.919203], [4.216141, 1.287692, 0.319791], [1.644859, 4.573308, 7.919203], [4.575359, 4.218192, 0.319791], [0.415994, 0.044257, 2.059749], [2.514506, 2.974757, 2.059749], [1.285641, 1.642808, 4.439288], [4.216141, 1.287692, 3.799706], [1.644859, 4.573308, 4.439288], [4.575359, 4.218192, 3.799706], [5.445006, -0.044257, 6.179246], [3.346494, 2.886243, 6.179246], [0.0, 0.0, -0.0], [2.9305, 2.9305, -0.0], [-0.0, 0.0, 4.119497], [2.9305, 2.9305, 4.119497], [2.982808, -0.06818, 2.059749], [-0.052308, 2.86232, 2.059749], [2.878192, 0.06818, 6.179246], [0.052308, 2.99868, 6.179246]]}}], "superlattice": {"thicknesses_A": {"PbSnO₃": 22.0, "PbZrO₃": 26.8}, "atoms_held": [1, 3, 6, 8, 11, 14, 17, 20, 23, 26, 29, 31, 34, 36, 39, 42, 45, 48, 51, 53, 56, 59, 63, 66, 70, 73, 76, 79, 82, 85, 89, 92, 95, 98, 102, 105, 108, 111, 115, 118], "structure_before_relaxing_A": {"symbols": ["O", "O", "O", "O", "O", "O", "O", "O", "O", "O", "O", "O", "O", "O", "O", "O", "O", "O", "O", "O", "O", "O", "O", "O", "O", "O", "O", "O", "O", "O", "O", "O", "O", "Sn", "Sn", "Sn", "Sn", "Sn", "Sn", "Sn", "Sn", "Sn", "Sn", "Sn", "Pb", "Pb", "Pb", "Pb", "Pb", "Pb", "Pb", "Pb", "Pb", "Pb", "Pb", "O", "O", "O", "O", "O", "O", "O", "O", "O", "O", "O", "O", "O", "O", "O", "O", "O", "O", "O", "O", "O", "O", "O", "O", "O", "O", "O", "O", "O", "O", "O", "O", "O", "O", "O", "O", "O", "O", "O", "Zr", "Zr", "Zr", "Zr", "Zr", "Zr", "Zr", "Zr", "Zr", "Zr", "Zr", "Zr", "Zr", "Pb", "Pb", "Pb", "Pb", "Pb", "Pb", "Pb", "Pb", "Pb", "Pb", "Pb", "Pb", "Pb"], "cell": [[5.861, 0.0, 0.0], [0.0, 5.861, 0.0], [0.0, 0.0, 48.770436]], "positions": [[1.464044, 1.466344, 48.431254], [1.464044, 1.466344, 7.658529], [1.464044, 1.466344, 15.65624], [4.394544, 1.464156, 8.336893], [4.394544, 1.464156, 16.334604], [1.466456, 4.396844, 48.431254], [1.466456, 4.396844, 7.658529], [1.466456, 4.396844, 15.65624], [4.396956, 4.394656, 8.336893], [4.396956, 4.394656, 16.334604], [0.403041, 0.003078, 1.999428], [0.403041, 0.003078, 9.997139], [0.403041, 0.003078, 17.99485], [2.527459, 2.933578, 1.999428], [2.527459, 2.933578, 9.997139], [2.527459, 2.933578, 17.99485], [1.464044, 1.466344, 4.338038], [1.464044, 1.466344, 12.335749], [1.464044, 1.466344, 20.33346], [4.394544, 1.464156, 3.659673], [4.394544, 1.464156, 11.657384], [4.394544, 1.464156, 19.655095], [1.466456, 4.396844, 4.338038], [1.466456, 4.396844, 12.335749], [1.466456, 4.396844, 20.33346], [4.396956, 4.394656, 3.659673], [4.396956, 4.394656, 11.657384], [4.396956, 4.394656, 19.655095], [5.457959, 5.857922, 5.998283], [5.457959, 5.857922, 13.995994], [3.333541, 2.927422, 5.998283], [3.333541, 2.927422, 13.995994], [3.333541, 2.927422, 21.993705], [-0.0, -0.0, 0.0], [-0.0, -0.0, 7.997711], [-0.0, -0.0, 15.995422], [2.9305, 2.9305, 7.997711], [2.9305, 2.9305, 15.995422], [-0.0, -0.0, 3.998855], [-0.0, -0.0, 11.996566], [-0.0, -0.0, 19.994277], [2.9305, 2.9305, 3.998855], [2.9305, 2.9305, 11.996566], [2.9305, 2.9305, 19.994277], [3.034101, 5.857091, 1.999428], [3.034101, 5.857091, 9.997139], [3.034101, 5.857091, 17.99485], [5.757399, 2.926591, 1.999428], [5.757399, 2.926591, 9.997139], [5.757399, 2.926591, 17.99485], [2.826899, 0.003909, 5.998283], [2.826899, 0.003909, 13.995994], [0.103601, 2.934409, 5.998283], [0.103601, 2.934409, 13.995994], [0.103601, 2.934409, 21.993705], [1.285641, 1.642808, 23.733663], [1.285641, 1.642808, 31.972657], [1.285641, 1.642808, 40.211651], [4.216141, 1.287692, 24.373245], [4.216141, 1.287692, 32.612239], [4.216141, 1.287692, 40.851233], [4.216141, 1.287692, 0.319791], [1.644859, 4.573308, 23.733663], [1.644859, 4.573308, 31.972657], [1.644859, 4.573308, 40.211651], [4.575359, 4.218192, 24.373245], [4.575359, 4.218192, 32.612239], [4.575359, 4.218192, 40.851233], [4.575359, 4.218192, 0.319791], [0.415994, 0.044257, 26.113203], [0.415994, 0.044257, 34.352197], [0.415994, 0.044257, 42.591191], [2.514506, 2.974757, 26.113203], [2.514506, 2.974757, 34.352197], [2.514506, 2.974757, 42.591191], [1.285641, 1.642808, 28.492742], [1.285641, 1.642808, 36.731736], [1.285641, 1.642808, 44.97073], [4.216141, 1.287692, 27.85316], [4.216141, 1.287692, 36.092154], [4.216141, 1.287692, 44.331148], [1.644859, 4.573308, 28.492742], [1.644859, 4.573308, 36.731736], [1.644859, 4.573308, 44.97073], [4.575359, 4.218192, 27.85316], [4.575359, 4.218192, 36.092154], [4.575359, 4.218192, 44.331148], [5.445006, 5.816743, 21.993706], [5.445006, 5.816743, 30.2327], [5.445006, 5.816743, 38.471694], [5.445006, 5.816743, 46.710688], [3.346494, 2.886243, 30.2327], [3.346494, 2.886243, 38.471694], [3.346494, 2.886243, 46.710688], [-0.0, -0.0, 24.053454], [-0.0, -0.0, 32.292448], [-0.0, -0.0, 40.531442], [2.9305, 2.9305, 24.053454], [2.9305, 2.9305, 32.292448], [2.9305, 2.9305, 40.531442], [2.9305, 2.9305, -0.0], [-0.0, -0.0, 28.172951], [-0.0, -0.0, 36.411945], [-0.0, -0.0, 44.650939], [2.9305, 2.9305, 28.172951], [2.9305, 2.9305, 36.411945], [2.9305, 2.9305, 44.650939], [2.982808, 5.79282, 26.113203], [2.982808, 5.79282, 34.352197], [2.982808, 5.79282, 42.591191], [5.808692, 2.86232, 26.113203], [5.808692, 2.86232, 34.352197], [5.808692, 2.86232, 42.591191], [2.878192, 0.06818, 21.993706], [2.878192, 0.06818, 30.2327], [2.878192, 0.06818, 38.471694], [2.878192, 0.06818, 46.710688], [0.052308, 2.99868, 30.2327], [0.052308, 2.99868, 38.471694], [0.052308, 2.99868, 46.710688]]}, "structure_after_relaxing_A": {"symbols": ["O", "O", "O", "O", "O", "O", "O", "O", "O", "O", "O", "O", "O", "O", "O", "O", "O", "O", "O", "O", "O", "O", "O", "O", "O", "O", "O", "O", "O", "O", "O", "O", "O", "Sn", "Sn", "Sn", "Sn", "Sn", "Sn", "Sn", "Sn", "Sn", "Sn", "Sn", "Pb", "Pb", "Pb", "Pb", "Pb", "Pb", "Pb", "Pb", "Pb", "Pb", "Pb", "O", "O", "O", "O", "O", "O", "O", "O", "O", "O", "O", "O", "O", "O", "O", "O", "O", "O", "O", "O", "O", "O", "O", "O", "O", "O", "O", "O", "O", "O", "O", "O", "O", "O", "O", "O", "O", "O", "O", "Zr", "Zr", "Zr", "Zr", "Zr", "Zr", "Zr", "Zr", "Zr", "Zr", "Zr", "Zr", "Zr", "Pb", "Pb", "Pb", "Pb", "Pb", "Pb", "Pb", "Pb", "Pb", "Pb", "Pb", "Pb", "Pb"], "cell": [[5.861, 0.0, 0.0], [0.0, 5.861, 0.0], [0.0, 0.0, 48.770436]], "positions": [[1.499169, 1.388698, 48.474419], [1.464044, 1.466344, 7.658529], [1.464266, 1.479776, 15.663741], [4.394544, 1.464156, 8.336893], [4.439429, 1.527449, 16.307329], [1.410856, 4.348498, 48.478357], [1.466456, 4.396844, 7.658529], [1.466135, 4.410363, 15.66375], [4.396956, 4.394656, 8.336893], [4.351827, 4.457965, 16.307267], [0.352376, -0.183716, 1.999361], [0.403041, 0.003078, 9.997139], [0.368272, 0.169152, 17.984386], [2.621239, 2.783431, 2.021096], [2.527459, 2.933578, 9.997139], [2.562167, 3.099817, 17.984419], [1.486599, 1.424175, 4.306257], [1.464044, 1.466344, 12.335749], [1.409439, 1.552735, 20.280259], [4.342497, 1.389263, 3.701067], [4.394544, 1.464156, 11.657384], [4.440964, 1.542713, 19.693273], [1.449898, 4.360259, 4.310236], [1.466456, 4.396844, 12.335749], [1.520698, 4.48336, 20.280285], [4.465651, 4.315222, 3.702888], [4.396956, 4.394656, 11.657384], [4.350246, 4.473304, 19.693436], [5.476496, 5.72779, 6.00155], [5.457959, 5.857922, 13.995994], [3.320516, 2.804375, 6.004702], [3.333541, 2.927422, 13.995994], [3.239642, 3.102787, 21.981246], [-0.001207, 0.030996, -0.030405], [0.0, 0.0, 7.997711], [-0.007533, -0.005557, 15.984776], [2.9305, 2.9305, 7.997711], [2.937689, 2.924955, 15.984758], [-0.003589, 0.025456, 4.003077], [0.0, 0.0, 11.996566], [-0.001532, -0.017608, 19.981348], [2.93929, 2.953981, 4.015652], [2.9305, 2.9305, 11.996566], [2.931612, 2.912907, 19.98138], [3.004547, 6.106799, 1.990027], [3.034101, 5.857091, 9.997139], [3.010191, 5.673587, 17.992515], [5.792627, 3.175167, 2.000002], [5.757399, 2.926591, 9.997139], [5.7807, 2.743103, 17.992631], [2.831706, 0.151415, 5.992551], [2.826899, 0.003909, 13.995994], [0.093575, 3.091775, 5.990876], [0.103601, 2.934409, 13.995994], [0.077957, 2.668515, 21.98449], [1.356804, 1.611886, 23.790216], [1.285641, 1.642808, 31.972657], [1.334772, 1.585103, 40.19533], [4.423712, 1.524878, 24.334891], [4.216141, 1.287692, 32.612239], [4.214934, 1.277032, 40.797326], [4.345761, 1.368869, 0.237777], [1.573881, 4.542439, 23.790417], [1.644859, 4.573308, 31.972657], [1.593624, 4.515562, 40.197917], [4.367893, 4.455308, 24.334748], [4.575359, 4.218192, 32.612239], [4.573897, 4.208854, 40.798201], [4.467767, 4.325993, 0.219753], [0.354822, 0.186273, 26.103401], [0.415994, 0.044257, 34.352197], [0.332057, -0.170267, 42.5894], [2.575941, 3.116548, 26.10338], [2.514506, 2.974757, 34.352197], [2.589958, 2.75665, 42.581552], [1.408784, 1.556519, 28.457595], [1.285641, 1.642808, 36.731736], [1.530881, 1.374507, 44.927313], [4.465434, 1.566413, 27.872304], [4.216141, 1.287692, 36.092154], [4.327741, 1.372786, 44.363186], [1.52201, 4.487104, 28.457532], [1.644859, 4.573308, 36.731736], [1.3918, 4.299679, 44.924093], [4.32641, 4.496724, 27.872123], [4.575359, 4.218192, 36.092154], [4.464271, 4.301149, 44.38274], [5.55159, 6.033524, 21.981312], [5.50069, 6.020076, 30.225599], [5.445006, 5.816743, 38.471694], [5.527598, 5.693985, 46.717581], [3.290866, 3.089543, 30.225663], [3.346494, 2.886243, 38.471694], [3.260652, 2.751703, 46.701059], [-0.001308, -0.055267, 24.052492], [0.0, 0.0, 32.292448], [-0.004054, 0.048154, 40.510115], [2.931802, 2.875391, 24.052497], [2.9305, 2.9305, 32.292448], [2.935266, 2.978737, 40.507141], [2.926283, 2.985696, -0.029215], [-0.00862, -0.052635, 28.170841], [0.0, 0.0, 36.411945], [0.00387, 0.067994, 44.64995], [2.938966, 2.878001, 28.170871], [2.9305, 2.9305, 36.411945], [2.921907, 2.996108, 44.636068], [2.976396, 5.557614, 26.088801], [2.982808, 5.79282, 34.352197], [2.990987, 6.148693, 42.612486], [5.814723, 2.62691, 26.088877], [5.808692, 2.86232, 34.352197], [5.80566, 3.221146, 42.616598], [2.852372, -0.261664, 21.984468], [2.865653, -0.226727, 30.187309], [2.878192, 0.06818, 38.471694], [2.869624, 0.305468, 46.722848], [0.064644, 2.703613, 30.187335], [0.052308, 2.99868, 38.471694], [0.040484, 3.231029, 46.704383]]}}, "run_times": ["r²SCAN relaxation of a strained layer in the DFT code, 4 runs (20 atoms): 40 to 80 s each on 16 vCPUs (AMD EPYC, Intel Xeon).", "r²SCAN bands and permittivity of a strained layer in the DFT code, 2 runs (20 atoms): 126 to 135 s each on 16 vCPUs (Intel Xeon).", "r²SCAN, HSE06, dielectric-dependent hybrid and spin–orbit levels of a strained layer in the DFT code, 2 runs (20 atoms): 116 to 201 s each on 16 vCPUs (AMD EPYC, Intel Xeon).", "r²SCAN relaxation of the superlattice (120 atoms): 643 s on 16 vCPUs (AMD EPYC)."]}